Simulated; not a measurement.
{"formula": "Sc4FeIn", "space_group": "C2/c", "property": "electric field gradients and quadrupole couplings", "method": {"name": "r²SCAN", "program": "dft", "known_error": "In our tests on 74 crystals, none a known magnet or with a U, 83 quadrupole couplings lay typically 10% from the measured ones, but small ones can be far off, and in four salts with nearly degenerate d orbitals Fe's Mössbauer splittings were mostly 1.6 to 3 times too large."}, "notes": ["The gradients are for atoms at rest. Vzz is the tensor's principal value of largest size. A coupling is the size of eQVzz/h, for the isotope's tabulated quadrupole moment Q (Stone, IAEA, INDC(NDS)-0833, 2021). A site's number counts its element's sites in the structure's order.", "Spin–orbit coupling is left out, which can move the gradients at and beside In. In our tests it moved some heavy elements' by next to nothing, and Bi's in Bi₂Se₃ by over half.", "The gradients are those of the magnetic state, whose order, uneven filling of the orbitals or slight distortion can give a site a gradient or an asymmetry that the structure's symmetry forbids. Where it makes a site's atoms differ, the largest is given. An NQR line leaves out the hyperfine field of that order, which would split it.", "The remaining notes are on the crystal's structure and ground state.", "r²SCAN puts the magnetic metals Cr, Fe and Co too low in energy beside many of their compounds, so one that has been made can seem unstable, most of all where that element is among its competing phases.", "r²SCAN can give a metal moments that are too large, or that the real one lacks, and can choose the wrong order."], "caution": "Some of these results are doubtful; see the notes after them.", "values": {"sites": {"Sc1": {"Vzz_1e21_V_per_m2": -2.49, "asymmetry": 0.22, "isotope": "45Sc", "quadrupole_coupling_size_MHz": 13.3, "highest_NQR_line_MHz": 2.83}, "Sc2": {"Vzz_1e21_V_per_m2": 2.23, "asymmetry": 0.41, "isotope": "45Sc", "quadrupole_coupling_size_MHz": 11.8, "highest_NQR_line_MHz": 2.49}, "Fe": {"Vzz_1e21_V_per_m2": -3.51, "asymmetry": 0.03}, "In": {"Vzz_1e21_V_per_m2": 8.71, "asymmetry": 0.79, "Vzz_axis": "at 70° to its shortest bond (to Sc)", "isotope": "115In", "quadrupole_coupling_size_MHz": 163, "highest_NQR_line_MHz": 25.7}}}, "structure": {"cell": {"a": 8.257, "b": 12.486, "c": 5.497, "beta": 109.25}, "sites": [["Sc", "8f", 0.1088, 0.1683, 0.0564], ["Sc", "8f", 0.2206, 0.4252, 0.3632], ["Fe", "4e", 0, 0.0009, 0.25], ["In", "4e", 0, 0.6291, 0.25]], "relaxed_in": "r²SCAN", "starting_structure": "a calculated one from the Alexandria database"}, "ground_state": {"method": "r²SCAN", "program": "dft", "energy_above_hull_meV_per_atom": 100, "magnetic_order": "ferrimagnetic", "kind_of_order_is_decided_in_this_method": false}, "notes_on_the_results": {"notes": ["By Löwdin's projections, In's p orbital along the axis of Vzz holds 1.01 electrons, and the two across it 1.05 each on average. These counts move charge from anions to cations, so they compare only between sites with like neighbours, and to about 0.03 electron. In our tests an imbalance of under 0.2 electron followed the gradient poorly.", "At Sc1, Sc2 and Fe, a coarser mesh of k-points may change the gradient by up to a quarter, or by 0.04 × 10²¹ V/m² where it is small.", "The remaining notes are on the crystal's structure and ground state.", "The magnetic order is undecided, since the lowest states are too close to rank with confidence."]}, "run_times": {"this_property": ["r²SCAN single point with electric field gradients, 2 runs (12 atoms, spin-polarised): 97 s (320 k-points) and 3.1 min (768 k-points) on 16 vCPUs (AMD EPYC).", "r²SCAN single point (12 atoms, 320 k-points, spin-polarised): 80 s on 16 vCPUs (AMD EPYC).", "Together these used 96 vCPU-minutes."]}}